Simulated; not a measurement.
{"formula": "RbBaPuO4", "space_group": "I4mm", "property": "magnetic ordering temperature, exchange couplings and magnons", "method": {"name": "r²SCAN+U (U = 1 eV on Pu) fit to collinear orders' energies, with a classical Monte Carlo", "program": "The DFT code and UppASD 6.0.2", "known_error": "Our tests had too few crystals with such spins to give its error."}, "notes": ["These values belong to the calculated collinear order, which may well not be the real one, and another order would have others.", "The couplings are from the energies of collinear orders, with the relaxed crystal held. 14 runs were made, in cells of up to 28 atoms. The k-meshes have 16 to 36 points.", "The Curie–Weiss temperature is much rougher than an ordering temperature, and can have the wrong sign where couplings compete.", "With the same couplings, quantum spins S would have mean-field and Curie–Weiss temperatures (S + 1)/S times as large as these classical ones.", "With a U the couplings and magnons may still be too strong. Classical spins order too low, which can hide that in the temperature.", "The remaining notes are on the crystal's structure and ground state.", "With spin–orbit coupling a gap in r²SCAN+U is usually too narrow, so it needn't be nearer the real one than the gap without.", "r²SCAN+U can choose the wrong magnetic order, or give one to a crystal that really has none."], "caution": "Some of these results are doubtful; see the notes after them.", "structure": {"cell": {"a": 4.392, "c": 13.387}, "sites": [["Rb", "2a", 0, 0, 0], ["Ba", "2a", 0, 0, 0.2943], ["Pu", "2a", 0, 0, 0.6451], ["O", "2a", 0, 0, 0.494], ["O", "2a", 0, 0, 0.797], ["O", "4b", 0, 0.5, 0.1583]], "relaxed_in": "r²SCAN+U (U = 1 eV on Pu)", "starting_structure": "a calculated one from the Alexandria database"}, "values": {"neel_temperature_K": null}, "ground_state": {"method": "r²SCAN+U", "program": "dft", "energy_above_hull_meV_per_atom": 0, "magnetic_order": "antiferromagnetic"}, "notes_on_the_results": {"notes": ["Because of the f moments of Pu, none of the figures below is given as a value.", "They are fitted to E = −Σ J e·e over pairs of unit vectors, so a positive J favours parallel spins. There are 4 couplings, out to 8.8 Å, which take in those of longer bonds. Of the couplings, 1 is too small to tell from none, and taken as none. The fit misses the energies by 0.22 meV per spin, where those energies span 11 meV per spin. So large a misfit could hide weak couplings that matter, so the results are rough. The spins are Pu 3.0 μB, by the orders' net moments. Spin–orbit coupling is left out, and the functional describes the f moments of Pu badly, so what follows may be far from the truth. One of the orders lies 2.3 meV per spin below the calculated order.", "The chief couplings in meV, each with the first atom's number of such neighbours and how their spins lie: Pu–Pu −1.98 (4 at 4.39 Å, opposed), −0.24 (4 at 6.21 Å, parallel), −1.46 (4 at 8.78 Å, parallel).", "All of one atom's couplings add up to: Pu +1.13 meV. In such a sum each counts as positive where it favours this order. In the model, parallel spins lie 7.9 meV per spin above this order, with the structure held.", "Cooled in UppASD, the model ends in a spiral or canted state, 3.0 meV per spin below this order. That gain is 84.0% of the cooled state's energy. In that state the Pu–Pu pairs at 4.39 Å that are opposed in this order have a mean cosine of −0.31, and the Pu–Pu pairs at 8.78 Å that are parallel in this order have a mean cosine of −0.81.", "In a classical Monte Carlo (UppASD) the cooled state orders at 11 K, against 27 K in mean field. That state isn't the collinear order that was calculated. In one direction its order has next to no stiffness, since its layers or chains are hardly coupled or since couplings cancel, and a lone layer or chain of such spins never quite orders. So the Monte Carlo's figure is only an estimate: the temperature at which the order spreads across the finite sample that was simulated, or across one of its layers. Whether and where the real crystal orders would depend on its anisotropy and on quantum fluctuations, which are left out. The Curie–Weiss temperature is −57 K for these classical spins.", "The remaining notes are on the crystal's structure and ground state.", "The ground state's moments on plutonium are the spins alone, without the orbital moments that spin–orbit coupling brings. The real moments on plutonium, and their order, may be quite different, or they may vanish."]}, "run_times": {"this_property": ["r²SCAN+U single point, 10 runs (spin-polarised): from 50 s (14 atoms, 32 k-points) to 32 min (28 atoms, 16 k-points) on 4 vCPUs (Intel Xeon), summing to 86 min.", "r²SCAN+U single point, 4 runs (28 atoms, spin-polarised): from 1.7 min (24 k-points) to 7.5 min (18 k-points) on 16 vCPUs (Intel Xeon), summing to 17 min.", "UppASD, classical Heisenberg Monte Carlo temperature scan with the model's ground state (2 spins and 12 couplings per cell, supercells of some thousands of spins): 59 s on 16 vCPUs (AMD EPYC).", "Together these used 11 vCPU-hours."]}}